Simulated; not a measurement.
{"formula": "BiTiTaO6", "space_group": "P-31c", "property": "band gap under pressure", "method": {"name": "r²SCAN, from cells of slightly less and more volume with the shape and atoms relaxed, at 0 K", "program": "dft", "known_error": "In our tests of r²SCAN on nine mostly stiff crystals without moments, the gap's dE/d ln V was on average 1.0 eV from the measured one and its dE/dP 7 meV per GPa, though a soft crystal's error per GPa can be many times that."}, "notes": ["The slopes leave out spin–orbit coupling, which can change them.", "The remaining notes are on the crystal's structure and ground state.", "With spin–orbit coupling a gap in r²SCAN is usually too narrow, so it needn't be nearer the real one than the gap without."], "values": {"gap_slope_with_pressure_meV_per_GPa": -25.8, "gap_slope_with_log_volume_eV": 3.8, "least_direct_gap_slope_with_log_volume_eV": 3.34, "hydrostatic_bulk_modulus_GPa": 147}, "structure": {"cell": {"a": 5.217, "c": 9.897}, "sites": [["Bi", "2b", 0, 0, 0], ["Ti", "2c", "1/3", "2/3", 0.25], ["Ta", "2d", "2/3", "1/3", 0.25], ["O", "12i", 0.0032, 0.3707, 0.1413]], "relaxed_in": "r²SCAN", "starting_structure": "a calculated one from the Alexandria database"}, "ground_state": {"method": "r²SCAN", "program": "dft", "energy_above_hull_meV_per_atom": 21, "band_gap_eV": 2.12, "band_gap_with_spin_orbit_eV": 1.85, "magnetic_order": "none"}, "notes_on_the_results": {"notes": ["With 2% less and more volume (steps of 0.02 in ln V), and the shape and atoms relaxed, the pressure changes by +3.06 and −2.83 GPa, which is a bulk modulus of 147 GPa. Each 1% of volume changes a by 0.19% and c by 0.61%.", "The r²SCAN gap changes by −78 meV when squeezed and by +74 meV when stretched, so dE/d ln V is 3.80 eV and dE/dP is −25.8 meV per GPa.", "The least direct gap changes by −69 meV when squeezed and by +65 meV when stretched, so its dE/d ln V is 3.34 eV and its dE/dP is −22.7 meV per GPa.", "The remaining notes are on the crystal's structure and ground state.", "Without spin–orbit coupling, a wide gap in r²SCAN of an oxide of Bi is typically within about 10% of the measured edge of absorption."]}, "run_times": {"this_property": ["r²SCAN relaxation in a fixed cell, 5 runs (18 atoms, 196 k-points): from 5 s (1 step) to 16 s (4 steps) on 16 vCPUs (AMD EPYC), summing to 56 s.", "r²SCAN single point with band energies, 3 runs (18 atoms, 48 k-points): from 14 s to 15 s (both of those: bands at 29 k-points) on 4 vCPUs (AMD EPYC), summing to 43 s.", "Together these used 18 vCPU-minutes."]}}